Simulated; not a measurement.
{"formula": "UMn2Ge2", "space_group": "I4/mmm", "property": "surface energy and work function", "of": {"face": "(0 0 1)", "termination": "half a plane of U, with Ge at 1.27 Å beneath it as cut"}, "method": {"name": "r²SCAN on a slab", "program": "dft", "known_error": "In our r²SCAN tests on four faces of Fe and Ni, work functions were 0.25 to 1.0 eV too low, and Fe's mean surface energy matched measurement; other magnets' are untested."}, "notes": ["The slab was started in the crystal's magnetic order, and no other was tried at the face.", "Its f electrons can settle in other orbitals than the crystal's, which isn't checked directly. In our tests that moved a metal's surface energy by about 0.1 J/m², and made an oxide's far too high.", "The surface stress is rough: in our test on one face of a metal, it went from 0.8 to 1.9 N/m with the mesh and the thickness.", "The moments are sizes, for each element's outermost atoms, however deep those lie. Each is within a sphere whose radius is about 0.4 of its atom's shortest bond, so a change in that bond at the face changes the value by that alone.", "The cut leaves half of one plane on each side, and a face that ends in a whole plane can have very different values.", "The slab is bare and stoichiometric. A learned potential (PET-OMat) chose its cut and starting positions, from which r²SCAN relaxed it. A reconstruction may have been missed, and no other thickness was tried.", "The values leave out spin–orbit coupling.", "The remaining notes are on the crystal's structure and ground state.", "A partly filled 5f shell has several states in r²SCAN, and a calculation can end in one that is up to 0.1 eV per atom above the lowest, with another gap and another ranking of the magnetic orders. In our tests, r²SCAN's volumes for metals with moments on uranium ran from 4% too small to 7% too large.", "DFT can miss strong correlation in the 5f bands of uranium, so the real states at the Fermi level may be quite different.", "r²SCAN can give a metal moments that are too large, or that the real one lacks, and can choose the wrong order.", "r²SCAN's large moments on Mn made several metals' volumes over 5% too large in our tests."], "caution": "Some of these results are doubtful; see the notes after them.", "values": {"surface_energy_J_per_m2": 1.43, "work_function_eV": 3.04, "tensile_surface_stress_averaged_over_directions_N_per_m": 0.1, "outer_atoms_move_out_from_slab_middle_A": {"U": -0.36}, "moment_within_spheres_of_topmost_atoms_μB": {"U": 2.57, "Mn": {"least": 3.45, "greatest": 3.82}}, "their_moment_within_spheres_in_the_crystal_μB": {"U": 2.56, "Mn": 3.54}}, "structure": {"cell": {"a": 4.073, "c": 11.005}, "sites": [["U", "2a", 0, 0, 0], ["Mn", "4d", 0, 0.5, 0.25], ["Ge", "4e", 0, 0, 0.3841]], "relaxed_in": "r²SCAN", "starting_structure": "a measured one from the Crystallography Open Database", "slab": {"atoms": 20, "thickness_A": 11.0, "surface_cell": {"a": 3.99, "b": 8.3, "gamma": 90.0}}}, "ground_state": {"method": "r²SCAN", "program": "dft", "energy_above_hull_meV_per_atom": 0, "magnetic_order": "antiferromagnetic"}, "notes_on_the_results": {"notes": ["Those differ slightly, which adds to the error of any difference between the runs, and can by itself fail a check.", "The cut breaks 24.1 U–Ge (3.15 Å), 24.1 U–Mn (3.35 to 3.50 Å) and 6.0 Ge–Ge (2.55 Å) bonds per nm², for the two new faces together.", "Another cut of this face gives 1.66 J/m², as the mean of its two sides.", "The remaining notes are on the crystal's structure and ground state.", "Its volume ends 7% larger than in the measured structure from which it began, which is beyond the usual error.", "The ground state's moments on uranium are the spins alone, without the orbital moments that spin–orbit coupling brings. The real moments on uranium, and their order, may be quite different, and in many such metals they vanish.", "In its magnetic order, a distortion strains the crystal by up to 2.0% and shifts atoms by up to 0.06 Å, which is averaged out in the structure that is given."]}, "run_times": {"this_property": ["The learned potential PET-OMat, first guess at the structure, which DFT may not use (10 atoms): 8 s on 4 vCPUs (Intel Xeon).", "The learned potential PET-OMat, screening and relaxations of candidate slabs, 3 runs (at most 96 atoms): from 27 s (1 face) to 5.7 min (13 faces) on 16 vCPUs (AMD EPYC), summing to 7.6 min.", "r²SCAN relaxation in a fixed cell, 3 runs (spin-polarised, cell with vacuum): from 3.2 min (10 atoms, 90 k-points, 6 steps) to 1.9 h (40 atoms, 30 k-points, 14 steps) on 16 vCPUs (AMD EPYC), summing to 2.2 h.", "r²SCAN single point, with its SCF unconverged (40 atoms, 56 k-points, spin-polarised, cell with vacuum): 47 min on 16 vCPUs (AMD EPYC).", "r²SCAN single point (40 atoms, 56 k-points, spin-polarised, cell with vacuum): 42 min on 32 vCPUs (AMD EPYC).", "r²SCAN single point, 7 runs (spin-polarised): from 88 s (10 atoms, 1,176 k-points) to 31 min (30 atoms, 70 k-points, cell with vacuum) on 16 vCPUs (AMD EPYC), summing to 51 min.", "r²SCAN relaxation in a fixed cell (30 atoms, 40 k-points, spin-polarised, cell with vacuum, 8 steps): 6.6 min on 16 vCPUs (AMD EPYC).", "r²SCAN relaxation in a fixed cell, with its SCF unconverged (30 atoms, 40 k-points, spin-polarised, cell with vacuum, 5 steps): 1.8 h on 16 vCPUs (AMD EPYC).", "r²SCAN relaxation in a fixed cell, unfinished (30 atoms, 40 k-points, spin-polarised, cell with vacuum): 5.0 h on 32 vCPUs (Intel Xeon).", "Together these used 276 vCPU-hours.", "These runs were for 5 cuts of its faces together."]}}